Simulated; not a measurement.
{"formula": "NaIO4", "space_group": "I4_1/a", "property": "the electronic and static permittivities, Born charges and optical vibrations at Γ", "method": {"name": "the dielectric response, starting from the crystal as relaxed in B3LYP", "program": "our DFT code", "run_in": "B3LYP", "as_run": ["Our DFT code calculated the response to a field and the vibrations at Γ by perturbation theory in B3LYP, for the relaxed crystal. The force constants come from a coarser k-mesh than usual, and are corrected by the change that r²SCAN shows between the two."], "by_quantity": ["birefringence: B3LYP, of the electrons alone, at long wavelengths; in size", "refractive index: B3LYP, of the electrons alone, at long wavelengths"], "in_general": "Perturbation theory gives the electronic permittivity and, except in most magnets, the Born charges. Where it can't take the ground state's functional, another stands in. Harmonic vibrations give the ions' part. Against measurements, r²SCAN's electronic permittivity was typically 5% off (HSE06's 2%), at worst 31% high or 66% low, and the top frequency 3%. Across 120 crystals, r²SCAN's static permittivity was typically 4% off below 20, and 21% above. Our DFT code gives the electrons' response and force constants. A repeat uses VASP. Our own scripts take slopes where runs give only forces or Berry phases, impose symmetry and sum rules, find the modes, and apply Gonze and Lee's formulas."}, "notes": ["Our DFT code calculated the response to a field and the vibrations at Γ by perturbation theory in B3LYP, for the relaxed crystal. The force constants come from a coarser k-mesh than usual, and are corrected by the change that r²SCAN shows between the two."], "values": {"electronic_permittivity": 2.73, "static_permittivity": 9.5, "refractive_index": 1.653, "birefringence": 0.036, "lowest_optical_vibration_at_Γ_in_cm⁻¹": 76, "highest_vibration_at_Γ_without_the_longitudinal_shift_in_cm⁻¹": 836, "highest_vibration_at_Γ_with_the_longitudinal_shift_in_cm⁻¹": 859}, "structure": {"origin_choice": 2, "cell": {"a": 5.416, "c": 12.226}, "sites": [["Na", "4a", 0, 0.25, 0.125], ["I", "4b", 0, 0.25, 0.625], ["O", "16f", 0.1477, 0.0168, 0.7043]], "relaxed_in": "B3LYP", "starting_structure": "a measured one from the Crystallography Open Database"}, "notes_on_the_results": {"notes": ["Electronic permittivity ε∞, with the ions held: 2.69 in the plane of a and b and 2.81 along c, with a mean of 2.73. Well below the gap and above the vibrations, the mean gives a refractive index of 1.653, and the birefringence is 0.036, with the higher index for a field along c.", "Born charges in e, as means over directions: Na +1.31, I +3.51 (principal values +3.23, +3.23 and +4.08), O −1.21 (principal values −1.61, −1.06 and −0.95).", "Static permittivity, with the ions free and the cell held: 8.53 in the plane of a and b and 11.3 along c, with a mean of 9.45. Of the 6.72 that the ions add to the mean, 2.70 comes from the vibration at 116 cm⁻¹ (kinetic energy 55% Na and 43% O), 1.95 from that at 76 cm⁻¹ (89% Na) and 0.72 from that at 237 cm⁻¹ (85% O and 15% I). The polar vibrations' mean frequency, weighted by what each adds and taken over inverse squares, is 107 cm⁻¹.", "Optical vibrations at Γ, without the longitudinal shift, run from 76 to 836 cm⁻¹, and number 33. The lowest one's kinetic energy is 89% Na, and the highest one's 84% O and 16% I. With the field that a long polar wave brings, the highest frequency in any direction is 859 cm⁻¹."]}, "run_times": {"this_calculation": ["Our DFT code, B3LYP DFPT Γ-point phonons with their ground state (12 atoms, 32 k-points): 11 min on 16 vCPUs (Intel Xeon).", "Our DFT code, r²SCAN DFPT Γ-point phonons with their ground state, 2 runs (12 atoms): 53 s (32 k-points) and 91 s (75 k-points) on 16 vCPUs (Intel Xeon).", "Our DFT code, B3LYP single point (12 atoms, 32 k-points): 16 s on 16 vCPUs (AMD EPYC).", "Our DFT code, B3LYP DFPT permittivity and Born charges with their ground state (12 atoms, 32 k-points): 3.6 min on 16 vCPUs (Intel Xeon).", "Together these used 4.6 vCPU-hours."]}}